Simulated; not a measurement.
{"step": "MoO2Cl2* → MoO2Cl* + Cl*", "covered_by": "H*, 20 in the cell, or 14.8 a nm²", "face": "Mo₃Si(110)", "about": "Part of a network of reactions for the thermal atomic layer deposition of Mo3Si on itself. The slab was cut from the crystal at rev-vdW-DF2's lattice (a = 4.891 Å), and is 6.7 Å thick, with its lowest 44% of atoms held and Si outermost. In rev-vdW-DF2 it had the lowest surface energy of 15 endings of 5 low-index faces that aren't polar, each in its smallest cell, at chemical potentials midway between those of the film's equilibria with its two neighbouring solids. In rev-vdW-DF2's tests of this slab with Cl, CO and an adatom, a finer k-mesh than the energies' moved an energy of adsorption by up to 0.008 eV (0.5%), a wider cell (where the site was the same) by 0.005 eV (0.3%), and more held layers by 0.05 eV (3.1%), where the percentages are of those energies' mean size.", "method": "Plane-wave PAW DFT in our DFT code. rev-vdW-DF2 made the structures and vibrations, from starts that learned potentials proposed, and r²SCAN+rVV10, optB88-vdW and RPBE are single points on those structures. optB88-vdW is close kin to rev-vdW-DF2, so their agreement shows little. RPBE has no dispersion, so it binds large fragments too weakly, to the slab and to each other. A star marks what is adsorbed. Energies are electronic, with no zero-point energy unless they say so. PET-MAD ran with D3 dispersion. The slab is Mo48Si24, with its lowest 32 atoms held, in a cell of 1.35 nm² by 22.5 Å, with a dipole correction. Its k-mesh is 2×2 shifted for structures and 3×3 shifted for energies, which are extrapolated from a Gaussian smearing of 0.2 eV. Each energy had a search for lower electronic states. rev-vdW-DF2's also tested for a magnet, and the other methods have spin only where it found one. In a bond or a structure the slab's atoms are marked (s) and the layer's (l), and z is from the slab's highest atom under the layer alone. Atoms count as bonded within 1.22 times the sum of their covalent radii plus 0.1 Å, and hollows of different stacking aren't told apart. Wavenumbers are with the slab held still, so by the reduced mass the stretch of a bond to one of its atoms is too low, by up to about half where that atom is much the lighter. The layer is held still too, so the stretch of a heavy atom's bond to one of its light atoms can be several times too low. The layer's copies are spectators, and whatever the equation names is added to them. Every structure has that same count, which stay whole on the slab but are arranged anew, and its energy is taken against the layer alone, as its own search arranged it, which needn't be the lowest way. What is added can squeeze the spectators into the rest of a small cell, which can cost more than on a wide face at this coverage. Only a metal atom that is added, bare or in a complex, may bond to spectators, and not if one of its ligands is their like. Any other bond to one counts as another species, and so as another step. Whether such a layer would form, or last at a process's temperature, isn't tested here. Each reactant and product is at its lowest found, in a cell of its own with the whole layer. But MoO2Cl2* was sought by landing the free molecule, so a lower form may lie behind a barrier. A path may pass through such a form, and the values still count from the given one.", "the_layer_alone_in_rev-vdW-DF2": {"copies_by_their_bonds": {"H to 1 Mo": 8, "H to 3 Mo": 7, "H to 1 Si": 4, "H to 1 Mo and 1 Si": 1}}, "search": "The learned potential PET-MAD began 18 scans and 40 guesses with the bonds half made, tried tops in 64 further arrangements of the spectators, and refined the lowest. DFT tried 3 of its lowest paths, and a lower one may exist. Moves between sites, of the spectators too, are taken to be faster than the step.", "known_errors": ["Against 15 barriers of small molecules on Ru, Rh, Ir and NiAl, derived from measurements (three are those of functionals that match molecular beams, one of them RPBE), the mean absolute error was 0.41 eV (46% of the mean size) in rev-vdW-DF2, 0.50 (55%) in r²SCAN+rVV10, 0.35 (39%) in optB88-vdW and 0.16 (18%) in RPBE. On average rev-vdW-DF2 put the 7 from the gas 0.56 eV (77%) too low, the 5 splittings on the surface 0.29 eV (31%) too low and the 3 recombinations 0.28 eV (22%) too high. In rev-vdW-DF2, 29 differences between them of over 0.2 eV (0.87 on average) were 58% off, and 86% had the right sign. So rev-vdW-DF2 missed our pass mark (0.2 eV and 25%, with differences under 50% off and 85% right in sign). RPBE met it. Trends between faces are barely tested. No measured case had a halogen, a precursor or a large ligand, or was on Mo or a silicide.", "In all 26 whole reactions that were checked against tabulated enthalpies (of metal halides, carbonyls and RuO₄), all four methods put the way from the gaseous precursor to the film too far uphill, by a mean 1.6 to 1.9 eV a molecule (47% to 57% of the mean size). Their spread doesn't show this error, and how it's shared among the steps is unknown.", "That check is of clean faces. Among spectators only two values were checked, water's binding among O on Ru and CO's barrier to burning among O on Rh (with 0.44 of a layer, against the measured 0.5), and the mean absolute error was 0.18 eV (20% of the mean size) in rev-vdW-DF2, 0.33 (37%) in r²SCAN+rVV10, 0.18 (21%) in optB88-vdW and 0.27 (30%) in RPBE. These are too few for a pass.", "A lower arrangement may exist. A fragment that is no step's reactant has seldom had such a start.", "Of 161 random states and tops on covered faces, a search twice as long from another seed found one lower by over 0.1 eV for 29 (18%), by 1.12 eV at most, and only a higher one for 25. It found one for 1 of the 2 that had none.", "In 14 random cases with no spin in the narrower cells, VASP's r²SCAN+rVV10 gave the saddles' heights over their two ends within 0.008 eV of this program's on average (1.0% of their mean size), and 0.04 eV at worst."], "outcome": "The top is a saddle that was converged on DFT's forces, with a negative curvature along its mode. DFT relaxations from its two sides gave the structures before and after it. Those could stop at 0.05 eV/Å, so either may be a shelf and no true minimum.", "top_above_the_reactants_eV": {"covered": {"rev-vdW-DF2": 0.51, "r²SCAN+rVV10": 0.52, "optB88-vdW": 0.49, "RPBE": 0.31, "range": "0.21 eV, 46% of their mean size (0.03 eV without RPBE)"}, "clean": {"rev-vdW-DF2": 0.3, "r²SCAN+rVV10": 0.3, "optB88-vdW": 0.32, "RPBE": -0.01}}, "top_above_the_free_molecule_eV": {"covered": {"rev-vdW-DF2": -1.86, "r²SCAN+rVV10": -2.42, "optB88-vdW": -1.75, "RPBE": -0.16, "range": "2.26 eV, 146% of their mean size (0.67 eV without RPBE)", "signs": "agree"}, "clean": {"rev-vdW-DF2": -2.67, "r²SCAN+rVV10": -2.89, "optB88-vdW": -2.64, "RPBE": -0.98}}, "rise_of_the_top_from_the_clean_face_eV": {"rev-vdW-DF2": 0.81, "r²SCAN+rVV10": 0.47, "optB88-vdW": 0.89, "RPBE": 0.82, "range": "0.42 eV, 56% of their mean size (0.42 eV without RPBE)", "signs": "agree"}, "entrance": "PET-MAD pressed the molecule through the layer onto the slab and lifted it off in several ways, and DFT relaxed only the highest point of the lowest one or two, with the height of its centre held and springs that keep its bonds from stretching far, which can raise it. A point whose layer then moved by over 0.8 Å is passed over, so the easiest way in may be lower. It lay 2.9 Å from the slab, and at -0.39 eV against the free molecule in rev-vdW-DF2. So no clear barrier over the gas was seen, but the potential may hide one further in. The layer moved by up to 0.5 Å in that relaxation, so a point further in may lie higher.", "rates": {"about": "By transition-state theory, at kT/h over the highest in free energy of the top and the two sides, with no tunnelling, diffusion or count of equivalent paths. Where two fragments meet, a constant is per site, and is to be multiplied by both coverages. The adsorbate's atoms vibrate harmonically on a rigid slab, with imaginary modes and those under 50 cm⁻¹ raised to that, which understates the entropy of what is loosely bound. They leave out the layer's own vibrations and the entropy of its arrangements. The products apart have no energy here, so no rise to them is counted.", "°C": [200, 300, 400], "forward": {"rev-vdW-DF2_zero_point_change_to_the_top_eV": -0.02, "rev-vdW-DF2_prefactor_over_the_top_at_300_°C_per_s": "5.8e+12", "log10_rate_constant_per_s": {"rev-vdW-DF2": [7.5, 8.4, 9.1], "r²SCAN+rVV10": [7.4, 8.3, 9.0], "optB88-vdW": [7.7, 8.6, 9.3], "RPBE": [9.7, 10.2, 10.6], "range": [2.3, 1.9, 1.6], "range_without_RPBE": [0.3, 0.3, 0.3]}}, "from_the_gas": {"about": "Of an ideal gas that is trapped at every collision, and then either leaves or takes this step, on 15 sites a nm². It assumes a free way to where the path begins, which may be a ready hole in the layer, so the real chance may be orders of magnitude lower.", "collisions_per_site_and_s_at_10_Pa": [5700.0, 5200.0, 4800.0], "log10_chance_per_collision_if_the_way_in_is_free": {"rev-vdW-DF2": [0.0, 0.0, 0.0], "r²SCAN+rVV10": [0.0, 0.0, 0.0], "optB88-vdW": [0.0, 0.0, 0.0], "RPBE": [-4.6, -4.7, -4.8], "range": [4.6, 4.7, 4.8], "range_without_RPBE": [0.0, 0.0, 0.0]}}}, "in_rev-vdW-DF2": {"apart": {"MoO2Cl2*": "Mo to 3 Mo and 1 Si; Cl to 1 Mo; O to 1 Mo and 1 Si (×2)"}, "along_the_path": {"before": {"eV_against_the_top_on_the_structures_mesh": -0.33, "parting_Mo1–Cl3_Å": 2.62, "bonded": "Mo to 3 Mo and 2 Si; Cl to 1 Mo; O to 1 Mo and 1 Si (×2)"}, "top": {"eV_against_the_top_on_the_structures_mesh": 0.0, "parting_Mo1–Cl3_Å": 3.03, "bonded": "Mo to 3 Mo and 3 Si; Cl to 1 Mo; O to 1 Mo and 1 Si; O to 1 Si"}, "after": {"eV_against_the_top_on_the_structures_mesh": -0.28, "parting_Mo1–Cl3_Å": 4.09, "bonded": "Mo to 3 Mo and 3 Si; Cl to 1 Mo; O to 1 Mo and 1 Si; O to 1 Si"}}, "at_the_top": {"bonds_to_the_slab_Å": {"Mo1–Si(s)": [2.41, 3.0, 3.18], "Mo1–Mo(s)": [2.88, 2.89, 3.07], "Cl3–Mo(s)": [2.48], "O4–Si(s)": [1.7], "O4–Mo(s)": [2.35], "O5–Si(s)": [1.65]}, "own_bonds_Å": {"Mo1–Cl2": 2.33, "Mo1–O4": 1.99, "Mo1–O5": 2.0}, "bader_charge_e": -2.39, "bader_charges_e": {"Mo1": 1.29, "Cl2": -0.47, "Cl3": -0.56, "O4": -1.32, "O5": -1.33}, "work_function_eV": {"the_layer_alone": 5.22, "with_it": 5.46}, "wavenumbers_cm-1": "53i 55 94 109 122 147 198 215 238 250 330 480 495 609 683", "to_the_nearest_spectators_Å": ["O5–H(l) 2.42", "O4–H(l) 2.61", "O4–H(l) 2.78"], "structure_Å": "Mo1 0.00 0.00 0.88; Cl2 1.13 0.61 2.83; Cl3 -0.92 2.81 1.53; O4 -1.95 -0.40 0.92; O5 0.92 -1.73 1.24; Mo(s) -0.94 1.03 -1.86; Mo(s) 1.03 -0.38 -1.79; Mo(s) -1.41 -1.75 -0.91; Si(s) 1.14 1.80 -0.25; Si(s) -2.95 0.27 -0.27; Si(s) 1.06 -2.62 -0.15; Mo(s) -0.70 3.59 -0.82; H(l) 2.02 -3.84 0.80; H(l) -4.27 0.79 0.71; H(l) -4.33 -1.81 0.79"}}, "doubts": ["Some of these results are doubtful; see the notes after them."], "notes_on_the_results": {"doubts": ["In rev-vdW-DF2 4 of 6 starts of MoO2Cl2* didn't stay as they were. The lowest of those bonded to a spectator, or changed or pushed off one, 0.68 eV below the given state, which may be short-lived.", "On PET-MAD 12 of 112 starts of MoO2Cl2* on the clean face broke up, so it may split as it lands. Its state is only the lowest that stayed whole."]}, "run_times": ["a search for a fragment's layers with the learned potential PET-MAD (104 atoms): 1,509 s on 16 vCPUs (AMD EPYC).", "anneals by molecular dynamics, and relaxations with a learned potential, and not DFT (92 atoms): 93 s on one shared H100.", "relaxations with a learned potential, and not DFT (92 atoms): 1 s on one shared H100.", "rev-vdW-DF2 relaxation of a slab in our DFT code, 5 runs (92 atoms): 101 to 196 s each on 16 vCPUs (AMD EPYC, Intel Xeon).", "rev-vdW-DF2 single point on a slab in our DFT code, with a search for lower electronic states, 3 runs (92 to 97 atoms): 21 to 525 s each on 16 vCPUs (AMD EPYC, Intel Xeon).", "a search for a fragment's poses with the learned potential PET-MAD (77 atoms): 791 s on 16 vCPUs (AMD EPYC).", "a search for a step's saddles with the learned potential PET-MAD, 2 runs (77 to 97 atoms): 456 to 1,631 s each on 16 vCPUs (AMD EPYC, Intel Xeon).", "a search for a fragment's poses among spectators with the learned potential PET-MAD (97 atoms): 874 s on 16 vCPUs (Intel Xeon).", "rev-vdW-DF2 search for a saddle and its ends in our DFT code, with the learned potential PET-MAD choosing the steps (97 atoms): 2,169 s on 16 vCPUs (Intel Xeon).", "r²SCAN+rVV10 single point on a slab in our DFT code, with a search for lower electronic states, 2 runs (92 to 97 atoms): 191 to 290 s each on 16 vCPUs (AMD EPYC, Intel Xeon).", "optB88-vdW single point on a slab in our DFT code, with a search for lower electronic states, 2 runs (92 to 97 atoms): 77 to 184 s each on 16 vCPUs (AMD EPYC, Intel Xeon).", "RPBE single point on a slab in our DFT code, with a search for lower electronic states, 2 runs (92 to 97 atoms): 54 to 69 s each on 16 vCPUs (AMD EPYC, Intel Xeon).", "rev-vdW-DF2 force constants of an adsorbate by finite differences in our DFT code (97 atoms): 585 s on 16 vCPUs (Intel Xeon)."]}